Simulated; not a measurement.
{"formula": "CaYPt4In2", "space_group": "P-6m2", "property": "plasma frequency and Fermi velocity", "method": {"name": "r²SCAN", "program": "The DFT code and BoltzTraP2 26.3.1", "known_error": "In our tests on 28 metals, its plasma frequencies missed the measured ones by 13% in the median and were mostly too high, most of all in the magnets Fe and FeSn, at 1.7 and 2.6 times the measured."}, "notes": ["BoltzTraP2 interpolated the bands from 264 irreducible k-points. The sums over the Fermi surface are at 300 K, without spin–orbit coupling. The plasma frequency is Drude's, unscreened. All electrons are taken to have one mean free path λ, which isn't calculated. Correlations that make electrons heavier are left out."], "structure": {"cell": {"a": 4.556, "c": 9.028}, "sites": [["Ca", "1a", 0, 0, 0], ["Y", "1d", "1/3", "2/3", 0.5], ["Pt", "2g", 0, 0, 0.3427], ["Pt", "2h", "1/3", "2/3", 0.1649], ["In", "2i", "2/3", "1/3", 0.2448]], "relaxed_in": "r²SCAN", "starting_structure": "a calculated one from the Open Quantum Materials Database"}, "values": {"plasma_frequency_eV": 4.68, "rms_fermi_velocity_1e5_m_per_s": 6.89, "resistivity_times_mean_free_path_1e-16_ohm_m2": 16.2, "lowest_plasma_frequency_eV": 3.98, "highest_plasma_frequency_eV": 4.99, "resistivity_times_mean_free_path_along_best_axis_1e-16_ohm_m2": 14.7, "resistivity_times_mean_free_path_along_worst_axis_1e-16_ohm_m2": 20.2}, "ground_state": {"method": "r²SCAN", "program": "dft", "energy_above_hull_meV_per_atom": 40, "magnetic_order": "none"}, "notes_on_the_results": {"notes": ["The plasma frequency is 4.99 eV in the ab plane and 3.98 along c, with a root mean square of 4.68. On their own k-mesh, these sums have 0.36 states per eV and atom at the Fermi level.", "The resistivity times λ is 14.7 × 10⁻¹⁶ Ω m² in the ab plane and 20.2 along c, with a harmonic mean of 16.2."]}, "run_times": {"this_property": ["r²SCAN single point with band energies, 2 runs (8 atoms, 405 k-points): 18 s (bands at 42 k-points) and 32 s (bands at 135 k-points) on 4 vCPUs (AMD EPYC).", "r²SCAN single point with band energies, 3 runs (8 atoms, 405 k-points): from 16 s (bands at 264 k-points) to 29 s (bands at 320 k-points) on 16 vCPUs (AMD EPYC), summing to 69 s.", "BoltzTraP2, band interpolation and Boltzmann transport, 3 runs (8 atoms, 5 bands): from 6 s (42 irreducible k-points) to 11 s (264 irreducible k-points) on 4 vCPUs (AMD EPYC), summing to 24 s.", "Together these used 23 vCPU-minutes."]}}